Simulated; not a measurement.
{"material": "AgAuZn2", "space_group": "Fm-3m (225)", "method": "Plane-wave PAW DFT in our DFT code, on a perfect, fully ordered crystal, which may really be disordered, or stable only at another pressure or temperature. The main method, r²SCAN, relaxed it at 0 K within its space group, and searched its primitive cell for a lower electronic or magnetic state. Its Fermi surface is in r²SCAN, PBEsol, LAK (the meta-GGA of Lebeda, Aschebrock and Kümmel), HSE06 and r²SCAN with spin–orbit coupling, all from that structure and any moments, with no further search. Spin–orbit coupling is left out unless it's named. The interpolated bands were cut into sheets at a row of energies, for a thermal mean at 295 K, and Chambers's formula was summed over the electrons' semiclassical orbits on them, without magnetic breakdown. Except in any section on phonons, the scattering isn't calculated. Every state is assumed to have either the same mean free path λ or the same relaxation time, whose size then cancels from the weak-field Hall coefficient.", "definitions": "The Hall tensor R is that of E = (R B) × J, and is negative for electrons. Its mean is a third of its trace. The Hall density is 1/|eR|, from that mean, and counts the carriers only for a single round pocket. ρλ is the resistivity times an equal path, and its mean is that of the mean conductivity. The Hall mobility is the size of the mean R over the mean resistivity, so in an anisotropic metal it mixes directions. It's left out where the anisotropy is extreme, or puts it above the mobility for every choice of axes. The ballistic conductance is per area of the named plane. x lies along a, y in the plane of a and b, and z at right angles to both.", "tests": "Our tests, as shares of a Hall tensor's largest component (or of 0.5e-10 m³/C, if that is more), for assumed scattering: in the main method, finer meshes and sheets moved about 4,000 metals' tensors at 0 K by a median 0.3%, about one in 100 by over 10%, and the worst by 56%. Our own sum over the triangles stands in for the orbits where the usual sheets failed, where ρλ differs over tenfold between directions, or where the tensors at 0 and 295 K lie very far apart. In PBEsol, VASP with BoltzTraP2 repeated 131 cells of up to 8 atoms within a median 2.5% for equal paths and 5% for equal times, though a tenth were over about 20% off, and the worst 73%. The finer settings moved the mean transverse magnetoresistance at 100 T nm by a median 0.3% of itself and up to 20%, where it's over 0.001%. HSE06's k-mesh is twice as coarse as the others', and neither it nor the phonons' meshes were tested.", "lab_check": "Our Hall coefficients missed their lab check, which was fixed beforehand for equal paths. In 15 nonmagnetic compounds at room temperature, two of them silicides and none an aluminide, the main method's differed from the measured ones by a median 59%, with one sign wrong, and 5 of 14 elements' signs were wrong too. For equal times the compounds' differed by 57%, with no sign wrong. With the phonons' own scattering they differed by 39%, with no sign wrong, in the 14 that gave a value. Most of the measurements are of films or were read off figures, and three doubtful ones were left out. Other studies of three of our worst misses, which we looked for only afterwards, differ from those used by up to tenfold and lie nearer to ours, so these figures may overstate our errors up to twofold.", "doubts": ["Some of these results are doubtful; see the notes after them."], "with_the_phonons'_scattering": {"method": "The linearised Boltzmann equation was solved at 295 K, at each functional's own 0 K lattice and without spin–orbit coupling, with harmonic phonons and their couplings from density-functional perturbation theory. It leaves out thermal expansion, anharmonicity, defects and all other scattering. The mean free path is ρλ over the resistivity, averaged over three axes.", "by_method": {"r²SCAN": {"Hall_coefficient_1e-10_m3_C": 0.572, "resistivity_uohm_cm": 6.49, "mean_free_path_nm": 13.1, "Hall_mobility_cm2_V_s": 8.8, "cell_lengths_A": [6.284, 6.284, 6.284]}, "PBEsol": {"Hall_coefficient_1e-10_m3_C": 0.592, "resistivity_uohm_cm": 6.37, "mean_free_path_nm": 13.2, "Hall_mobility_cm2_V_s": 9.3, "cell_lengths_A": [6.241, 6.241, 6.241]}, "RPBE": {"Hall_coefficient_1e-10_m3_C": 0.455, "resistivity_uohm_cm": 8.52, "mean_free_path_nm": 10.4, "Hall_mobility_cm2_V_s": 5.3, "cell_lengths_A": [6.441, 6.441, 6.441]}}, "the_resistivity's_lab_check": "This method missed its lab check. At room temperature the main method differed from the measured phonon-limited resistivities of 10 compounds by a factor of 1.6 on average (7 too low). Studies of one compound can differ by 70%. It differed from 16 less certain values, most of which include defects' resistance, by a factor of 1.9 on average (15 too low)."}, "Hall_coefficient_at_295_K_for_assumed_scattering_1e-10_m3_C": {"r²SCAN": {"equal_mean_free_paths": 0.517, "equal_relaxation_times": 0.477}, "PBEsol": {"equal_mean_free_paths": 0.507, "equal_relaxation_times": 0.452}, "LAK": {"equal_mean_free_paths": 0.53, "equal_relaxation_times": 0.529}, "HSE06": {"equal_mean_free_paths": 0.532, "equal_relaxation_times": 0.44}, "r²SCAN with spin–orbit coupling": {"equal_mean_free_paths": 0.521, "equal_relaxation_times": 0.418}}, "its_mean_for_equal_paths": {"sign": "All 5 methods with a value have it positive, though they share that assumption.", "range_across_methods_1e-10_m3_C": 0.025, "as_percent_of_their_mean_size": 4.8}, "from_that_mean": {"r²SCAN": {"sign": "as of holes", "Hall_density_1e22_per_cm3": 12.1, "Hall_density_per_atom": 1.87, "Hall_mobility_for_each_nm_of_path_cm2_V_s": 0.606}, "PBEsol": {"sign": "as of holes", "Hall_density_1e22_per_cm3": 12.3, "Hall_density_per_atom": 1.91, "Hall_mobility_for_each_nm_of_path_cm2_V_s": 0.597}, "LAK": {"sign": "as of holes", "Hall_density_1e22_per_cm3": 11.8, "Hall_density_per_atom": 1.83, "Hall_mobility_for_each_nm_of_path_cm2_V_s": 0.616}, "HSE06": {"sign": "as of holes", "Hall_density_1e22_per_cm3": 11.7, "Hall_density_per_atom": 1.82, "Hall_mobility_for_each_nm_of_path_cm2_V_s": 0.625}, "r²SCAN with spin–orbit coupling": {"sign": "as of holes", "Hall_density_1e22_per_cm3": 12.0, "Hall_density_per_atom": 1.86, "Hall_mobility_for_each_nm_of_path_cm2_V_s": 0.599}}, "by_band_in_r²SCAN_for_equal_paths": {"about": "The bands near the Fermi level, upwards in energy, but for those with next to no part. Two that a screw axis sticks together on a face of the zone count as one.", "bands": [{"percent_of_the_conductivity": 13.9, "part_of_the_mean_Hall_coefficient_1e-10_m3_C": 0.43}, {"percent_of_the_conductivity": 42.8, "part_of_the_mean_Hall_coefficient_1e-10_m3_C": 0.351}, {"percent_of_the_conductivity": 43.2, "part_of_the_mean_Hall_coefficient_1e-10_m3_C": -0.263}]}, "magnetoresistance": {"about": "The rise of the resistivity in a field, in % and to no finer than 0.001, for equal paths. It depends only on the field times the path. A mean is over fields and currents along x, y and z. These values have no lab check.", "transverse_mean": {"r²SCAN": {"100 T nm": 0.54, "1000 T nm": 19.0}, "PBEsol": {"100 T nm": 0.57, "1000 T nm": 20.0}, "LAK": {"100 T nm": 0.5, "1000 T nm": 19.0}, "HSE06": {"100 T nm": 0.58, "1000 T nm": 19.0}, "r²SCAN with spin–orbit coupling": {"100 T nm": 0.44, "1000 T nm": 18.0}}, "longitudinal_mean": {"r²SCAN": {"100 T nm": 0.24, "1000 T nm": 9.5}, "PBEsol": {"100 T nm": 0.25, "1000 T nm": 9.8}, "LAK": {"100 T nm": 0.22, "1000 T nm": 9.2}, "HSE06": {"100 T nm": 0.24, "1000 T nm": 9.2}, "r²SCAN with spin–orbit coupling": {"100 T nm": 0.22, "1000 T nm": 9.4}}}, "Fermi_surface": {"r²SCAN": {"rho_lambda_1e-16_ohm_m2": 8.54, "mean_speed_1e5_m_s": 15.0, "ballistic_conductance_1e15_S_m2": {"(001)": 0.883, "(110)": 0.863, "(111)": 0.895}}, "PBEsol": {"rho_lambda_1e-16_ohm_m2": 8.49, "mean_speed_1e5_m_s": 14.3, "ballistic_conductance_1e15_S_m2": {"(001)": 0.888, "(110)": 0.868, "(111)": 0.899}}, "LAK": {"rho_lambda_1e-16_ohm_m2": 8.61, "mean_speed_1e5_m_s": 15.1, "ballistic_conductance_1e15_S_m2": {"(001)": 0.876, "(110)": 0.856, "(111)": 0.887}}, "HSE06": {"rho_lambda_1e-16_ohm_m2": 8.51, "mean_speed_1e5_m_s": 16.7, "ballistic_conductance_1e15_S_m2": {"(001)": 0.886, "(110)": 0.866, "(111)": 0.899}}, "r²SCAN with spin–orbit coupling": {"rho_lambda_1e-16_ohm_m2": 8.7, "mean_speed_1e5_m_s": 14.6, "ballistic_conductance_1e15_S_m2": {"(001)": 0.861, "(110)": 0.848, "(111)": 0.878}}}, "at_0_K": {"Hall_coefficient_1e-10_m3_C": {"r²SCAN": {"equal_mean_free_paths": 0.517, "equal_relaxation_times": 0.477}}, "largest_change_of_a_component_with_finer_meshes_and_sheets_in_r²SCAN": {"equal_mean_free_paths": {"1e-10_m3_C": 0.0, "percent_of_the_largest_component": 0.1}, "equal_relaxation_times": {"1e-10_m3_C": 0.001, "percent_of_the_largest_component": 0.1}}}, "copper_calculated_likewise": {"Hall_coefficient_at_295_K_1e-10_m3_C": {"with_the_phonons'_scattering": {"r²SCAN": -0.399, "PBEsol": -0.389, "RPBE": -0.477}, "equal_mean_free_paths": {"r²SCAN": -0.357, "PBEsol": -0.358, "LAK": -0.35, "HSE06": -0.375}, "equal_relaxation_times": {"r²SCAN": -0.452, "PBEsol": -0.453, "LAK": -0.444, "HSE06": -0.472}}, "transverse_magnetoresistance_at_100_T_nm_percent": {"r²SCAN": 0.027, "PBEsol": 0.027, "LAK": 0.027, "HSE06": 0.028}}, "structure_in_r²SCAN": {"conventional_cell": {"lengths_A": [6.2844, 6.2844, 6.2844], "angles_deg": [90.0, 90.0, 90.0]}, "primitive_vectors_A": [[0.0, 3.1422, 3.1422], [3.1422, 0.0, 3.1422], [3.1422, 3.1422, 0.0]], "fractional_sites": [["Ag", 0.0, 0.0, 0.0], ["Au", 0.5, 0.5, 0.5], ["Zn", 0.25, 0.25, 0.25], ["Zn", 0.75, 0.75, 0.75]]}, "notes_on_the_results": {"doubts": ["In HSE06 the program warned of a possible lower state, with a gap or unpaired spins, though true metals can get that warning too. None was searched for."]}, "run_times": ["r²SCAN relaxation of the crystal, with a search for lower electronic states, in our DFT code (4 atoms): 16 s on 32 vCPUs (AMD EPYC).", "r²SCAN Fermi sheets at 295 K, with their orbits in a magnetic field, in our DFT code (4 atoms): 56 s on 16 vCPUs (AMD EPYC).", "r²SCAN Fermi sheets at 0 K, with their orbits in a magnetic field, in our DFT code, 2 runs (4 atoms): 10 to 34 s each on 16 vCPUs (AMD EPYC 9755, Intel Xeon).", "PBEsol Fermi sheets at 295 K, with their orbits in a magnetic field, in our DFT code (4 atoms): 33 s on 16 vCPUs (AMD EPYC).", "LAK Fermi sheets at 295 K, with their orbits in a magnetic field, in our DFT code (4 atoms): 48 s on 16 vCPUs (AMD EPYC).", "HSE06 Fermi sheets at 295 K, with their orbits in a magnetic field, in our DFT code (4 atoms): 57 s on 16 vCPUs (AMD EPYC).", "r²SCAN with spin–orbit coupling Fermi sheets at 295 K, with their orbits in a magnetic field, in our DFT code (4 atoms): 169 s on 16 vCPUs (Intel Xeon).", "r²SCAN phonons and their Hall coefficient, in our DFT code (4 atoms): 488 s on 32 vCPUs (AMD EPYC).", "PBEsol relaxation of the crystal, with a search for lower electronic states, in our DFT code (4 atoms): 37 s on 32 vCPUs (Intel Xeon).", "PBEsol phonons and their Hall coefficient, in our DFT code (4 atoms): 975 s on 32 vCPUs (Intel Xeon).", "RPBE relaxation of the crystal, with a search for lower electronic states, in our DFT code (4 atoms): 33 s on 32 vCPUs (Intel Xeon).", "RPBE phonons and their Hall coefficient, in our DFT code (4 atoms): 418 s on 32 vCPUs (AMD EPYC)."]}